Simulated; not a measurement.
{"material": "amorphous Ta₅₆W₂₅Ge₁₉ oxide", "nominal_atomic_percent": {"Ge": 5.38, "O": 71.67, "Ta": 15.86, "W": 7.08}, "how_its_cells_were_made": "The learned potential PET-MAD-S 1.6 cooled 6 melts of about 100 atoms (starting temperature 3900 to 4300 K) at 85 to 95 K/ps, with its pressure corrected to DFT's, to 45% of their starting temperature, and then to 300 K in a few ps. VASP, in r²SCAN+rVV10 without spin, then relaxed each glass's atoms and volume at 0 K. Springs kept the hot anions from pairing. So fast a quench leaves more disorder than a real glass has, and the composition may really crystallise or unmix.", "cell": "Number 1 of 6. One cell's values scatter about the glass's.", "atoms_in_the_cell": {"Ge": 5, "O": 71, "Ta": 16, "W": 7}, "structure": {"method": "A learned potential's quench, last relaxed in r²SCAN+rVV10 by our DFT code.", "cubic_cell_side_angstrom": 11.488, "positions_angstrom": {"Ge": [[6.92, 7.76, 4.54], [1.83, 11.44, 6.87], [4.46, 10.51, 7.53], [4.19, 11.14, 4.48], [0.44, 5.72, 10.52]], "O": [[8.22, 2.04, 1.43], [1.37, 9.85, 7.59], [2.66, 2.36, 0.89], [10.65, 5.26, 5.77], [2.72, 7.79, 5.16], [3.49, 1.02, 3.42], [3.96, 8.84, 7.47], [0.11, 0.2, 6.22], [9.89, 8.59, 9.02], [1.18, 4.69, 7.69], [8.61, 0.07, 3.3], [5.57, 2.26, 1.54], [1.67, 6.32, 0.46], [8.45, 4.55, 10.69], [8.46, 7.08, 5.03], [0.65, 4.61, 1.96], [9.84, 11.39, 0.1], [9.35, 2.01, 6.15], [8.46, 3.48, 8.04], [5.89, 3.81, 3.62], [11.28, 10.9, 9.26], [4.08, 11.41, 0.87], [7.19, 9.38, 4.09], [11.27, 8.26, 1.34], [1.26, 6.98, 3.06], [6.63, 6.12, 8.85], [0.66, 6.9, 9.24], [8.6, 11.05, 9.1], [8.04, 7.26, 10.59], [2.66, 11.03, 5.39], [1.13, 9.04, 10.51], [5.75, 0.06, 3.51], [3.35, 4.31, 2.62], [3.4, 7.43, 10.06], [5.77, 10.63, 8.69], [9.23, 6.32, 7.72], [7.02, 1.2, 7.63], [10.06, 6.23, 3.03], [8.04, 1.96, 10.1], [1.4, 4.19, 10.53], [4.23, 5.63, 5.15], [10.69, 5.97, 0.26], [5.84, 3.64, 7.13], [4.01, 6.04, 7.79], [11.01, 2.68, 8.18], [7.12, 1.61, 5.01], [10.66, 4.97, 9.34], [5.26, 10.93, 5.97], [3.24, 0.12, 8.01], [3.9, 6.87, 2.47], [0.1, 7.67, 7.11], [0.96, 11.3, 0.6], [6.32, 6.57, 3.43], [6.99, 11.29, 0.16], [5.54, 6.99, 0.12], [3.55, 3.52, 8.74], [10.51, 2.26, 10.76], [3.75, 5.14, 0.18], [2.95, 8.6, 1.03], [1.67, 1.86, 7.17], [1.56, 9.62, 2.81], [7.46, 8.91, 7.77], [4.17, 9.54, 3.7], [8.13, 10.88, 6.12], [7.89, 4.43, 5.64], [0.24, 2.9, 5.13], [5.72, 4.29, 10.22], [6.8, 4.87, 1.2], [5.8, 7.7, 5.89], [1.47, 1.63, 9.88], [8.65, 4.11, 3.23]], "Ta": [[2.81, 8.3, 3.31], [6.93, 5.69, 10.84], [1.73, 3.11, 8.66], [8.3, 7.57, 8.74], [9.46, 3.39, 9.58], [0.05, 0.61, 10.61], [1.18, 9.44, 0.89], [7.49, 2.73, 6.51], [7.18, 3.44, 2.27], [9.15, 5.38, 4.67], [4.06, 7.31, 6.4], [0.28, 8.93, 8.78], [11.16, 5.94, 7.55], [2.28, 4.25, 1.06], [5.12, 4.65, 8.48], [4.78, 5.36, 3.47]], "W": [[8.31, 0.86, 0.02], [11.12, 1.96, 6.41], [7.42, 10.9, 7.87], [3.72, 7.02, 0.18], [7.35, 11.26, 4.4], [11.44, 6.42, 1.94], [4.01, 1.39, 1.72]]}}, "density": {"method": "The volume that VASP's r²SCAN+rVV10 gave after the learned potential's quench.", "known_error": "It was 4% from the measured density (root mean square) in 45 oxide glasses and dense films.", "g_per_cm3": 6.22}, "thermal_conductivity": {"method": "Calculated by the harmonic theory of Allen and Feldman, in r²SCAN+rVV10 without spin, by our plane-wave PAW DFT code. That relaxed the cell's atoms again at its volume, to 0.003 eV/Å, and found its force constants by perturbation theory, at 500 eV and Γ. They were interpolated to 4×4×4 wavevectors, with the long-ranged forces of the Born charges. A mode's diffusivity sums its couplings to the others by the heat flux, and we gave that sum's delta function a Gaussian's standard deviation of 1.1 meV, which is four spacings of the lower half of the modes. The modes have Bose–Einstein statistics, and the structure is frozen at every temperature. Anharmonicity, the long free paths of sound waves, any electrons' heat and a film's interfaces are left out.", "known_error": "It usually reads low, and it failed its check on films. For about 55 bulk oxide glasses at room temperature, it gave a median 0.8 of the measured value, and 0.65 to 1.1 for eight in ten. About a quarter of those were measured as diffusivities, which we multiplied by our own heat capacities. For 19 oxide and nitride films the median was 0.8 too, but that range was 0.5 to 1.6, and it predicted the changes between one laboratory's films no better than assuming none. In–Zn and In–Ga–Zn oxides read 0.45 to 0.75, and no oxide of Hf or Zr could be checked. Other temperatures are nearly unchecked, and the cold values can be much lower still, as Si₃N₄'s was at 100 K.", "at_300_k_w_per_m_k": 0.489, "along_x_y_and_z_at_300_k_w_per_m_k": [0.507, 0.534, 0.426], "by_temperature_w_per_m_k": {"100 K": 0.269, "150 K": 0.351, "200 K": 0.41, "250 K": 0.455, "300 K": 0.489, "400 K": 0.536, "500 K": 0.564, "600 K": 0.582}}, "dielectric_response": {"method": "Perturbation theory in r²SCAN+rVV10 by our DFT code, on a shifted 2×2×2 mesh, with the ions' part from the harmonic modes at Γ. One soft mode can dominate that part in a cell.", "known_error": "These weren't themselves checked against measurements. In 356 oxide cells both constants were a median 2% above those of a method in VASP, whose static constant erred by about 25% against measured oxides. That one was 1.6 to 1.8 times too high for five of nine films with much La or Zr, and only 0.4 to 0.6 of the four highest measured constants, those of Nb₂O₅, SrTa₂O₆, LaLuO₃ and a bismuth borate.", "electronic_dielectric_constant": 3.63, "static_dielectric_constant": 14.0, "mean_born_charges_e": {"Ge": 3.92, "O": -2.14, "Ta": 6.03, "W": 5.07}}, "run_times": ["r²SCAN+rVV10 relaxation, perturbation theory with a field and Allen–Feldman sums in our DFT code (99 atoms): 709 s on 16 vCPUs (AMD EPYC)."]}